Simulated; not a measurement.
{"formula": "BaCo2(PO4)2", "space_group": "R-3", "property": "Raman spectrum", "method": {"name": "harmonic modes at Γ, from force constants by displacements in r²SCAN+U", "program": "The DFT code, with our own scripts for the modes and their symmetries", "known_error": "In our tests on 11 magnets with a gap, ten of them with a U, half of 62 measured Raman lines were met within 1.2%, and nine in ten within 3.8%."}, "notes": ["Only a few kinds of bond are examined in naming a mode's motion, so it may also stretch others.", "Scattering by magnons is left out.", "The remaining notes are on the crystal's structure and ground state.", "In our tests on oxides, the gap in r²SCAN with a U missed measured ones by 0.5 eV on average, and was about as often too wide as too narrow.", "r²SCAN+U can choose the wrong magnetic order, or give one to a crystal that really has none."], "caution": "The crystal's structure or ground state is in some doubt; see the notes after the results.", "structure": {"cell": {"a": 4.86, "c": 23.264}, "sites": [["Ba", "3a", 0, 0, 0], ["Co", "6c", 0, 0, 0.1703], ["P", "6c", 0, 0, 0.4256], ["O", "6c", 0, 0, 0.3605], ["O", "18f", 0.0116, 0.309, 0.5526]], "relaxed_in": "r²SCAN+U (U = 2.3 eV on Co)", "starting_structure": "a measured one from the Crystallography Open Database"}, "values": {"lines_allowed_by_symmetry": 12, "strongest_line_cm-1": null, "strongest_line_percent_of_area": null, "strongest_line_efficiency_1e-9_per_cm_per_sr": null, "total_efficiency_1e-9_per_cm_per_sr": null, "lines": [{"frequency_cm-1": 141, "symmetry": "Ag", "kinetic_energy_and_motion": "Co 93%"}, {"frequency_cm-1": 179, "symmetry": "Eg", "kinetic_energy_and_motion": "O 61%, P 21%, Co 19%; shifts PO₄ groups"}, {"frequency_cm-1": 194, "symmetry": "Eg", "kinetic_energy_and_motion": "O 73%, Co 16%"}, {"frequency_cm-1": 269, "symmetry": "Eg", "kinetic_energy_and_motion": "Co 62%, O 38%"}, {"frequency_cm-1": 272, "symmetry": "Ag", "kinetic_energy_and_motion": "O 59%, P 41%; shifts PO₄ groups"}, {"frequency_cm-1": 367, "symmetry": "Ag", "kinetic_energy_and_motion": "O 93%; turns PO₄ groups"}, {"frequency_cm-1": 433, "symmetry": "Eg", "kinetic_energy_and_motion": "O 99%; bends PO₄ groups"}, {"frequency_cm-1": 563, "symmetry": "Ag", "kinetic_energy_and_motion": "O 87%; bends PO₄ groups"}, {"frequency_cm-1": 593, "symmetry": "Eg", "kinetic_energy_and_motion": "O 70%, P 28%; bends PO₄ groups"}, {"frequency_cm-1": 930, "symmetry": "Eg", "kinetic_energy_and_motion": "O 60%, P 40%; stretches P–O antisymmetrically"}, {"frequency_cm-1": 939, "symmetry": "Ag", "kinetic_energy_and_motion": "O 99%; stretches P–O symmetrically"}, {"frequency_cm-1": 1166, "symmetry": "Ag", "kinetic_energy_and_motion": "O 56%, P 44%; stretches P–O antisymmetrically"}], "optical_modes_by_where_symmetry_allows_them": {"Raman": "6Ag + 6Eg", "infrared": "6Au + 6Eu"}}, "ground_state": {"method": "r²SCAN+U", "program": "dft", "energy_above_hull_meV_per_atom": 0, "magnetic_order": "ferromagnetic", "kind_of_order_is_decided_in_this_method": false}, "notes_on_the_results": {"notes": ["The lines' areas aren't calculated. The DFT code gives a magnet's only in a GGA, and in PBEsol without a U this one has no gap, or almost none.", "A separate calculation of its harmonic spectrum, by frozen waves, found no imaginary mode at its own wavevectors.", "The remaining notes are on the crystal's structure and ground state.", "The magnetic order is undecided, since the lowest states are too close to rank with confidence."]}, "run_times": {"this_property": ["r²SCAN+U finite-difference Γ-point phonons with their ground state (13 atoms, 64 k-points, spin-polarised): 6.0 min on 16 vCPUs (AMD EPYC).", "PBEsol single point (13 atoms, 64 k-points, spin-polarised): 7 s on 4 vCPUs (AMD EPYC).", "Together these used 96 vCPU-minutes."]}}